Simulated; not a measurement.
{"formula": "Y2ScAlC", "space_group": "P4/mmm", "property": "optical response and colour of a metal", "method": {"name": "r²SCAN", "program": "dft", "known_error": "In our tests on 21 metals, its reflectance near 633 nm missed the measured one by 4 percentage points in the median, but by 19 to 28 in copper, TiN and AuAl₂, and in an earlier test by 38 in VN."}, "notes": ["The spectrum is that of independent particles, without local fields or spin–orbit coupling. The free electrons' damping isn't calculated, but taken as 0.1 eV. The transitions between bands are smeared by 0.1 eV, and their lifetimes, which would smooth peaks and dips, are left out.", "A reflectance is a flat surface's at normal incidence, and the colour is that of its mirror reflection in daylight. They and ε are means over polarisations. The film is free-standing and has that mean ε, and the sunlight is AM1.5G. The sphere is far smaller than the wavelength, and a value for a range is a mean over photon energy."], "caution": "Some of these results are doubtful; see the notes after them.", "structure": {"cell": {"a": 4.884, "c": 4.534}, "sites": [["Y", "2e", 0, 0.5, 0.5], ["Sc", "1a", 0, 0, 0], ["Al", "1c", 0.5, 0.5, 0], ["C", "1b", 0, 0, 0.5]], "relaxed_in": "r²SCAN", "starting_structure": "a calculated one from the Alexandria database"}, "values": {"unscreened_plasma_energy_of_free_electrons_eV": null, "polarisation_of_plasmon_and_onset": "none, as they are those of the mean ε", "lowest_plasmon_eV": null, "interband_onset_eV": null, "reflectance_percent": {"450 nm": 54, "550 nm": 48, "633 nm": 47, "650 nm": 46}, "permittivity_at_633_nm": {"ε1": 12, "ε2": 19}, "interband_ε2": {"0.5 eV": 25, "0.75 eV": 19, "1 eV": 16, "1.25 eV": 14, "1.5 eV": 13, "2 eV": 20, "3 eV": 13, "5 eV": 6.1}, "colour_CIELAB": {"L*": 75, "a*": 2, "b*": -5, "C*": 5}, "sunlight_absorbed_by_an_opaque_piece_percent": 53, "daylight_through_a_10_nm_film_percent": 23, "width_of_hyperbolic_range_eV": 0.0, "absorption_of_a_small_sphere_in_water_um2_per_um3": {"400 to 700 nm": 13, "700 to 1350 nm": 4.6}, "mean_interband_ε2_from_800_to_2500_nm": 17}, "ground_state": {"method": "r²SCAN", "program": "dft", "energy_above_hull_meV_per_atom": 16, "magnetic_order": "none"}, "notes_on_the_results": {"notes": ["In this method it is a semimetal, whose few free carriers depend on how the Fermi level is smeared. Their plasma energy comes out about 1.1 eV (0.9 across c and 1.5 along c), which is too rough to count as a value, and the plasmon gets none either.", "Up to 8 eV, the mean ε₂ of the transitions between bands has a local peak of 21 at 2.1 eV. It is already over 1 at 0.3 eV, the lowest energy that is looked at, so no onset is given.", "At 633 nm, by axis, ε is 15 + 24i across c and 6.9 + 10i along c. Depending on the polarisation, it reflects 52% across c and 37% along c, a contrast of 15 points.", "The absorption of a small sphere of it in water has no strong, clear peak between 0.5 and 5 eV, but rises to 84 μm² per μm³ by 5 eV. The sphere's plasmon needs ε₁ near −3.5 and a small ε₂.", "From 4.61 eV to 5.33 eV, ε₁ is negative for one polarisation and positive for another, and that is the widest of several such stretches. But to count as hyperbolic it has to be larger in size than ε₂ in both, and no such range is 0.05 eV wide. Within that stretch it comes nearest at 4.80 eV, where ε is −1.9 + 6.3i across c and 0.89 + 7.1i along c."]}, "run_times": {"this_property": ["r²SCAN single point with independent-particle optics (5 atoms, 588 k-points, 294-point k-mesh for the optics, 68 bands, k·p interpolation between the k-points): 30 s on 4 vCPUs (AMD EPYC)."]}}